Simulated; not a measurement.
{"formula": "Pd4Pt4Ga", "space_group": "I4/mmm", "property": "Bader charges", "method": {"name": "r²SCAN, with Bader's analysis of the density", "program": "our DFT code", "known_error": "In our tests on over 100 crystals, our DFT code's and VASP's mean charges of an element differed by 0.01 e in the median, and by about 0.3 e at most, in perchlorates, where our DFT code's match a calculation with all the electrons."}, "notes": ["A Bader charge is not an oxidation state: in a salt it's usually smaller, and in an alloy it also counts how the atoms share the space.", "Our own script averages the atoms' charges, and gives any maximum of the density on a bond between two like atoms of a non-metal or metalloid to those atoms.", "Electrons between the atoms, as in an electride, count as an atom's unless the density has a maximum there.", "The values leave out spin–orbit coupling."], "values": {"mean_charges_e": {"Pd": 0.0, "Pt": -0.21, "Ga": 0.87}, "mean_basin_volumes_Å3": {"Pd": 14.3, "Pt": 16.4, "Ga": 10.9}}, "structure": {"cell": {"a": 8.298, "c": 3.892}, "sites": [["Pd", "8h", 0.3365, 0.3365, 0], ["Pt", "8i", 0.3311, 0, 0], ["Ga", "2a", 0, 0, 0]], "relaxed_in": "r²SCAN", "starting_structure": "a calculated one from the Alexandria database"}, "ground_state": {"method": "r²SCAN", "program": "our DFT code", "energy_above_hull_meV_per_atom": 2, "magnetic_order": "none"}, "run_times": {"this_property": ["Our DFT code, r²SCAN single point with Bader charges (9 atoms, 648 k-points): 33 s on 4 vCPUs (AMD EPYC)."]}}